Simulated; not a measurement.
{"formula": "CaY2ScSe4", "space_group": "P2/m", "property": "Bader charges", "method": {"name": "r²SCAN, with Bader's analysis of the density", "program": "our DFT code", "known_error": "In our tests on over 100 crystals, our DFT code's and VASP's mean charges of an element differed by 0.01 e in the median, and by about 0.3 e at most, in perchlorates, where our DFT code's match a calculation with all the electrons."}, "notes": ["A Bader charge is not an oxidation state: in a salt it's usually smaller, and in an alloy it also counts how the atoms share the space.", "Our own script averages the atoms' charges, and gives any maximum of the density on a bond between two like atoms of a non-metal or metalloid to those atoms.", "Electrons between the atoms, as in an electride, count as an atom's unless the density has a maximum there."], "structure": {"cell": {"a": 7.005, "b": 4.034, "c": 7.01, "beta": 109.29}, "sites": [["Ca", "1a", 0, 0, 0], ["Y", "1f", 0, 0.5, 0.5], ["Y", "1g", 0.5, 0, 0.5], ["Sc", "1e", 0.5, 0.5, 0], ["Se", "2m", 0.2597, 0, 0.7596], ["Se", "2n", 0.2556, 0.5, 0.2461]], "relaxed_in": "r²SCAN", "starting_structure": "a calculated one from the Alexandria database"}, "values": {"mean_charges_e": {"Ca": 1.41, "Y": 1.72, "Sc": 1.58, "Se": -1.61}, "mean_basin_volumes_Å3": {"Ca": 13.0, "Y": 16.1, "Sc": 12.4, "Se": 32.3}}, "ground_state": {"method": "r²SCAN", "program": "our DFT code", "energy_above_hull_meV_per_atom": 41, "magnetic_order": "none"}, "run_times": {"this_property": ["Our DFT code, r²SCAN single point with Bader charges (8 atoms, 432 k-points): 12 s on 16 vCPUs (AMD EPYC)."]}}